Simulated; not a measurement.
{"formula": "Y3Ni8Al", "space_group": "R3m", "property": "optical response and colour of a metal", "method": {"name": "r²SCAN", "program": "dft", "known_error": "In our tests on 21 metals, its reflectance near 633 nm missed the measured one by 4 percentage points in the median, but by 19 to 28 in copper, TiN and AuAl₂, and in an earlier test by 38 in VN."}, "notes": ["The spectrum is that of independent particles, without local fields or spin–orbit coupling. The free electrons' damping isn't calculated, but taken as 0.1 eV. The transitions between bands are smeared by 0.1 eV, and their lifetimes, which would smooth peaks and dips, are left out.", "A reflectance is a flat surface's at normal incidence, and the colour is that of its mirror reflection in daylight. They and ε are means over polarisations. The film is free-standing and has that mean ε, and the sunlight is AM1.5G. The sphere is far smaller than the wavelength, and a value for a range is a mean over photon energy.", "The lowest plasmon is taken as the first energy at which ε₁ rises through zero with an ε₂ under 2, or under 5 if that zero is sharp. The strongest peak of energy loss can lie far higher. Over 8 eV ε₁ often grazes zero, so the plasmon can be many eV wide, and another zero could have counted. Its energy hasn't been tested against measurement."], "values": {"unscreened_plasma_energy_of_free_electrons_eV": 2.59, "least_unscreened_plasma_energy_over_polarisations_eV": 2.25, "polarisation_of_plasmon_and_onset": "across c", "lowest_plasmon_eV": 14.16, "interband_onset_eV": null, "reflectance_percent": {"450 nm": 51, "550 nm": 55, "633 nm": 59, "650 nm": 59}, "permittivity_at_633_nm": {"ε1": -4.5, "ε2": 20}, "interband_ε2": {"0.5 eV": 79, "0.75 eV": 60, "1 eV": 42, "1.25 eV": 38, "1.5 eV": 30, "2 eV": 20, "3 eV": 13, "5 eV": 8.1}, "plasmonic_quality_−ε1/ε2_at_633_nm": 0.22, "colour_CIELAB": {"L*": 79, "a*": 1, "b*": 4, "C*": 4}, "sunlight_absorbed_by_an_opaque_piece_percent": 39, "daylight_through_a_10_nm_film_percent": 24, "width_of_hyperbolic_range_eV": 0.0, "absorption_of_a_small_sphere_in_water_um2_per_um3": {"400 to 700 nm": 16, "700 to 1350 nm": 4.5}, "mean_interband_ε2_from_800_to_2500_nm": 47}, "structure": {"cell": {"a": 4.951, "c": 24.247}, "sites": [["Y", "3a", 0, 0, 0], ["Y", "3a", 0, 0, 0.128], ["Y", "3a", 0, 0, 0.5122], ["Ni", "3a", 0, 0, 0.3161], ["Ni", "3a", 0, 0, 0.8164], ["Ni", "9b", 0.1684, 0.8316, 0.398], ["Ni", "9b", 0.1676, 0.8324, 0.902], ["Al", "3a", 0, 0, 0.6357]], "relaxed_in": "r²SCAN", "starting_structure": "a calculated one from the Alexandria database"}, "ground_state": {"method": "r²SCAN", "program": "dft", "energy_above_hull_meV_per_atom": 55, "magnetic_order": "none"}, "notes_on_the_results": {"notes": ["The free electrons' plasma energy is 2.59 eV (2.7 across c and 2.3 along c). The plasmon is given for light polarised across c, where the crystal conducts best. With the transitions between bands, the lowest plasmon lies at 14.16 eV, where that polarisation's ε₁ rises through zero and ε₂, with the free electrons' part, is 1.1.", "For light polarised across c, the ε₂ of the transitions between bands is already over 1 at 0.3 eV, the lowest energy that is looked at, so no onset is given. A clear window, in which it stays under 1 just above the plasmon, is looked for only where the plasmon lies under 5 eV.", "At 633 nm, depending on the polarisation, it reflects 58% across c and 60% along c, a contrast of 3 points by the unrounded values.", "The absorption of a small sphere of it in water has no strong, clear peak between 0.5 and 5 eV, but rises to 66 μm² per μm³ by 5 eV. The sphere's plasmon needs ε₁ near −3.5 and a small ε₂."]}, "run_times": {"this_property": ["r²SCAN single point with independent-particle optics (12 atoms, 392 k-points, 200 bands, k·p interpolation between the k-points): 4.4 min on 4 vCPUs (Intel Xeon)."]}}